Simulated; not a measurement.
{"formula": "PrCuS2", "space_group": "P2_1/c", "property": "quasiparticle band gap", "method": {"name": "G₀W₀ from r²SCAN with our DFT code's correction for the incomplete basis, without phonons or spin–orbit coupling", "program": "Our DFT code, with the basis correction from", "known_error": "In our tests on 40 compounds of Cu, G₀W₀ from r²SCAN with the basis correction and the self-energy's diagonal alone missed 26 measured band gaps by 0.3 eV on average (by 14% in the median) and by 0.8 at worst, and was too wide in 6 and too narrow in 20. It lay from 0.19 eV below to 0.78 eV above the 14 measured optical gaps, which excitons can lower, and differed from them by 7% in the median. Spin–orbit coupling was included in those tests."}, "notes": ["The remaining notes are on the crystal's structure and ground state.", "Pr is calculated as trivalent, with its 4f electrons held in the core, so their moment and levels are left out. Its PAW file is pslibrary's, regenerated with an added f projector that was set by agreement with VASP."], "structure": {"cell": {"a": 6.564, "b": 7.242, "c": 6.899, "beta": 97.8}, "sites": [["Pr", "4e", 0.1906, 0.052, 0.3013], ["Cu", "4e", 0.4243, 0.66, 0.4468], ["S", "4e", 0.0886, 0.7253, 0.4983], ["S", "4e", 0.4136, 0.1157, 0.725]], "relaxed_in": "r²SCAN", "starting_structure": "a measured one from the Crystallography Open Database"}, "values": {"band_gap_eV": 2.11, "gap_type": "direct", "valence_top_at": "Γ", "conduction_bottom_at": "Γ", "least_direct_gap_eV": 2.11, "numerical_error_eV": 0.25, "quasiparticle_weight_at_valence_top": 0.72, "quasiparticle_weight_at_conduction_bottom": 0.78, "gap_between_the_same_states_in_r²SCAN_eV": 1.36, "gap_between_the_same_states_with_bare_exchange_eV": 9.5}, "ground_state": {"method": "r²SCAN", "program": "our DFT code", "energy_above_hull_meV_per_atom": 0, "band_gap_eV": 1.36, "magnetic_order_without_4f_moments": "none"}, "notes_on_the_results": {"notes": ["On 16 k-points, with the screening and the empty bands cut off at 100 eV, G₀W₀'s gap is an unconverged 1.83 eV between the final edge states. Extrapolating the mesh, from 8 and 16 points, changes that by +0.02 eV. Our DFT code's own correction for the incomplete basis, taken from two further runs on that finer mesh, one without it and one with it and with the program's own choice of bands and screening cutoff, changes it by +0.26 eV. The numerical error is about ±0.25 eV, mostly from the basis. The basis's share of that error isn't measured for this crystal, but is taken as 40% of the correction, and at least 0.25 eV.", "The compact d levels of Cu converge very slowly with the basis in GW, so where they form a band edge, the gap rests on our DFT code's correction for that basis, and may be off by a few tenths of an eV.", "The 4f electrons of Pr are held in the core, so this is the gap between the other bands, and any 4f level inside it is missed.", "As is usual, this G₀W₀ takes only the self-energy's diagonal, and linearises the quasiparticle equation. The weights Z are from the runs without the basis correction.", "Our DFT code gives the quasiparticle levels and their correction for the basis, and our own scripts extrapolate them in k-points and interpolate them onto a denser mesh of k-points."]}, "run_times": {"this_property": ["Our DFT code, G₀W₀@r²SCAN quasiparticle energies with their ground state (16 atoms, 8 k-points, 822 bands, 100 eV screening cutoff): 73 s on 4 vCPUs (Intel Xeon).", "Our DFT code, G₀W₀@r²SCAN quasiparticle energies with their ground state (16 atoms, 16 k-points, 822 bands, 100 eV screening cutoff): 54 s on 16 vCPUs (Intel Xeon).", "Our DFT code, r²SCAN single point with band energies (16 atoms, 36 k-points, bands at 3 k-points): 13 s on 4 vCPUs (Intel Xeon).", "Our DFT code, G₀W₀@r²SCAN quasiparticle energies without the basis correction, with their ground state (16 atoms, 16 k-points, 822 bands, 100 eV screening cutoff): 86 s on 4 vCPUs (Intel Xeon).", "Our DFT code, G₀W₀@r²SCAN quasiparticle energies with the basis correction, with their ground state (16 atoms, 16 k-points, 502 bands, 101 eV screening cutoff): 65 s on 4 vCPUs (Intel Xeon).", "Together these used 30 vCPU-minutes."]}}